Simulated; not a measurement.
{"formula": "LiPaSnS4", "space_group": "Imma", "property": "effective masses", "method": {"name": "r²SCAN+rVV10 without spin–orbit coupling or phonons, as the bare bands' conductivity masses, averaged over each edge's carriers at 300 K", "program": "The DFT code and BoltzTraP2 26.3.1"}, "notes": ["A carrier's mass is the harmonic mean over directions.", "The distance to the next band is the least at one k-point, among the states within 0.1 eV of the edge.", "Values are capped at 50 mₑ. A heavier mass is only rough, and the interpolation's noise can make it far too light.", "In reality an actinide's 5f bands are much changed by spin–orbit coupling and by correlation, which are left out, so the figures for any edge that is made of them are only a rough guide.", "Coordinates of k are in the reciprocal axes of the conventional cell.", "The remaining notes are on the crystal's structure and ground state.", "Few compounds of Pa have been made, so a missing competing phase is likelier than usual.", "With spin–orbit coupling a gap in r²SCAN+rVV10 is usually too narrow, so it needn't be nearer the real one than the gap without."], "caution": "Some of these results are doubtful; see the notes after them.", "values": {"electron_mass_mₑ": 7.1, "electron_masses_by_direction_mₑ": {"along b": 3.4, "along a": 8.5, "along c": "over 50"}, "electron_density_of_states_mass_mₑ": 8.1, "effective_density_of_conduction_states_at_300_K_per_cm3": 5.7e+20, "conduction_bottom_at": "Γ", "distance_to_the_next_conduction_band_eV": 0.08, "hole_mass_mₑ": 0.95, "hole_masses_by_direction_mₑ": {"along c": 0.56, "along a": 1.1, "along b": 2.4}, "hole_density_of_states_mass_mₑ": 4.0, "effective_density_of_valence_states_at_300_K_per_cm3": 2e+20, "valence_top_at": "zone-boundary point k = (0, 0, 1)", "distance_to_the_next_valence_band_eV": 0.06}, "structure": {"cell": {"a": 7.733, "b": 8.077, "c": 11.587}, "sites": [["Li", "4e", 0, 0.25, 0.6416], ["Pa", "4a", 0, 0, 0], ["Sn", "4c", 0.25, 0.25, 0.25], ["S", "8h", 0, 0.0027, 0.7775], ["S", "8i", 0.232, 0.25, 0.0049]], "relaxed_in": "r²SCAN+rVV10", "starting_structure": "a calculated one from the Alexandria database"}, "ground_state": {"method": "r²SCAN+rVV10", "program": "dft", "energy_above_hull_meV_per_atom": 67, "magnetic_order": "none"}, "notes_on_the_results": {"notes": ["Electrons, whose edge lies at Γ: 3.42 mₑ along b, 8.48 along a and 91 along c, with a harmonic mean of 7.12. Their density-of-states mass, with all bands and valleys, is 8.05 mₑ. At the edge's own wavevector, the next band lies 0.15 eV higher. Among the states within 0.1 eV of the edge, that vertical distance falls to about 0.08 eV.", "HSE06 puts the valence top at zone-boundary point k = (0.5, 0, 0.5), so the holes' masses may differ from these.", "The gap of these bands, 0.70 eV, is well under HSE06's with spin–orbit coupling, 1.28, so their edges may be other states than the real ones, or have other shapes.", "The remaining notes are on the crystal's structure and ground state.", "At its size, the gap in r²SCAN+rVV10 is typically 20 to 40% too narrow, by our tests, and can be under half the real one."], "on_the_method": {"known_error": "We have no test on bands as narrow as its electrons', whose masses depend strongly on the functional, and whose real carriers often hop as small polarons."}}, "run_times": {"this_property": ["r²SCAN+rVV10 single point with band energies, 6 runs (14 atoms, 72 k-points): from 7 s (bands at 33 k-points) to 30 s (bands at 320 k-points) on 16 vCPUs (Intel Xeon), summing to 2.1 min.", "BoltzTraP2, band interpolation and Boltzmann transport (14 atoms, 10 bands, 710 irreducible k-points): 13 s on 4 vCPUs (AMD EPYC).", "Together these used 34 vCPU-minutes."]}}